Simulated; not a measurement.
{"fragment": "NH2N", "formula": "H2N2", "face": "Ir(100)", "about": "Part of a network of reactions for the thermal atomic layer deposition of Ir on itself. The slab was cut from the crystal at rev-vdW-DF2's lattice (a = 3.859 Å), and is 7.7 Å thick, with its lowest 60% of atoms held. In rev-vdW-DF2 its surface energy is 22% above that of the lowest face that was tried, (111). In rev-vdW-DF2's tests of this slab with Cl, CO and an adatom, a finer k-mesh than the energies' moved an energy of adsorption by up to 0.009 eV (0.5%), a wider cell (where the site was the same) by 0.02 eV (0.9%), and more held layers by 0.06 eV (3.3%), where the percentages are of those energies' mean size. This face is as it was cut. A real clean Ir(100) takes on a denser, nearly hexagonal top layer, which many adsorbates undo, and which wasn't calculated.", "method": "Plane-wave PAW DFT. rev-vdW-DF2 made the structures and vibrations, from starts that learned potentials proposed, and r²SCAN+rVV10, optB88-vdW and RPBE are single points on those structures. optB88-vdW is close kin to rev-vdW-DF2, so their agreement shows little, and RPBE has no dispersion, so it binds large fragments too weakly. A star marks what is adsorbed. Each fragment is alone in its cell on a clean face, where a film that grows is crowded and rough. Energies are electronic, with no zero-point energy unless they say so. The slab is Ir80, with its lowest 48 atoms held, in a cell of 1.19 nm² by 25 Å, with a dipole correction. Its k-mesh is 2×2 shifted for structures and 3×3 shifted for energies, which are extrapolated from a Gaussian smearing of 0.2 eV. Each energy had a search for lower electronic states. rev-vdW-DF2's also tested for a magnet, and the other methods have spin only where it found one. Free molecules and solids were relaxed in rev-vdW-DF2 too, in cells and meshes of their own, and each method has one cutoff for them and the slab. Atoms count as bonded within 1.22 times the sum of their covalent radii plus 0.1 Å, and hollows of different stacking aren't told apart. Wavenumbers are with the slab held still, so by the reduced mass the stretch of a bond to one of its atoms is too low, by up to about half where that atom is much the lighter.", "search": "The learned potential PET-MAD relaxed 40 starts, which were made by docking it at random sites. It then tried 16 changes to the lowest. Another learned potential relaxed 96 more starts. DFT relaxed 3 of the proposed structures.", "known_errors": ["Against 9 binding energies of H, O and small molecules on Ru, Rh and Ir, derived from measurements, the mean absolute error was 0.33 eV (29% of the mean size) in rev-vdW-DF2, 0.49 (43%) in r²SCAN+rVV10, 0.33 (29%) in optB88-vdW and 0.29 (25%) in RPBE. In rev-vdW-DF2, all of them were too strong. RPBE's error is mostly that of NH₃ and two alkanes, which it binds too weakly or not at all. In rev-vdW-DF2, 7 differences between them of over 0.2 eV (0.61 on average) were 25% off, and 100% had the right sign. So rev-vdW-DF2 missed our pass mark (0.2 eV and 25%, with differences under 50% off and 85% right in sign). Trends between faces are barely tested. No measured case had a halogen, a precursor or a large ligand, or was on Mo or a compound.", "A random 75 early fragments were searched again, about three times as hard and from another seed. In rev-vdW-DF2 that found a state over 0.1 eV lower (3% of a mean formation energy) in 6 of them, by at most 0.8 eV. The larger ones among them had had about 50 to 65 starts on PET-MAD, where later ones have 112."], "first_starts_that_became_something_else_on_PET-MAD": {"N2* + 2 H*": 1}, "formation_energy_eV": {"reaction": "2 NH3(g) → NH2N* + 2 H2(g)", "rev-vdW-DF2": 0.73, "r²SCAN+rVV10": 0.8, "optB88-vdW": 0.72, "RPBE": 1.51, "range": "0.79 eV, 84% of their mean size (0.08 eV without RPBE)", "signs": "agree"}, "in_rev-vdW-DF2": {"bonded": "N to 2 Ir", "bonds_to_the_slab_Å": {"N1–Ir(s)": [1.95, 1.95]}, "own_bonds_Å": {"N1–N2": 1.3, "N2–H3": 1.02, "N2–H4": 1.02}, "bader_charge_e": -0.16, "bader_charges_e": {"N1": -0.45, "N2": -0.57, "H3": 0.43, "H4": 0.43}, "work_function_eV": {"clean": 5.81, "with_it": 4.78}, "d_band_centre_of_the_bonded_atoms_when_clean_eV": -2.02, "largest_move_of_a_slab_atom_Å": 0.14, "wavenumbers_cm-1": "63 195 227 311 405 445 521 1211 1310 1562 3366 3520", "poses_and_their_eV_above_it_on_the_structures_mesh": [["N to 2 Ir", 0.0], ["N to 2 Ir; N to 1 Ir", 0.23], ["N to 4 Ir", 0.42]], "structure_Å": "N1 0.00 0.00 1.43; N2 0.00 -0.01 2.73; H3 0.89 -0.02 3.23; H4 -0.89 -0.02 3.23; Ir(s) 1.44 0.00 0.12; Ir(s) -1.44 0.00 0.12"}, "run_times": ["a search for a fragment's poses with the learned potential PET-MAD (84 atoms): 223 s on 16 vCPUs (Intel Xeon).", "relaxations with a learned potential, and not DFT (84 atoms): 12 s on one shared H100.", "rev-vdW-DF2 relaxation of a slab, 4 runs (80 to 84 atoms): 58 to 174 s each on 16 vCPUs (AMD EPYC, Intel Xeon).", "rev-vdW-DF2 single point on a slab, with a search for lower electronic states, 3 runs (80 to 84 atoms): 29 to 1,704 s each on 16 vCPUs (AMD EPYC, Intel Xeon).", "r²SCAN+rVV10 single point on a slab, with a search for lower electronic states, 2 runs (80 to 84 atoms): 193 to 212 s each on 16 vCPUs (AMD EPYC).", "optB88-vdW single point on a slab, with a search for lower electronic states, 2 runs (80 to 84 atoms): 49 to 65 s each on 16 vCPUs (AMD EPYC).", "RPBE single point on a slab, with a search for lower electronic states, 2 runs (80 to 84 atoms): 56 to 64 s each on 16 vCPUs (AMD EPYC, Intel Xeon).", "rev-vdW-DF2 force constants of an adsorbate by finite differences in the DFT code (84 atoms): 1,268 s on 16 vCPUs (Intel Xeon)."]}